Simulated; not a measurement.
{"formula": "PbCu3V2O8Cl2", "space_group": "Ibam", "property": "infrared spectrum", "method": {"name": "r²SCAN, from the harmonic vibrations at Γ and the Born charges, with those charges from Berry phases, and with the electronic permittivity in HSE06", "program": "dft", "known_error": "In our tests of r²SCAN on 200 measured infrared and Raman lines of 41 crystals, half of the frequencies were within 1.6% and nine in ten within 7%, soft ones worst, but no intensity was compared with a measurement; none of those tests was on a magnet."}, "notes": ["In our tests HSE06's electronic permittivity was 5% below the measured one in MnO, and 7 to 25% below PBEsol+U's in four oxides.", "By symmetry, the optical modes are 11Ag + 13B1g + 10B2g + 11B3g, seen in Raman spectra alone; 11B1u + 13B2u + 14B3u, seen in infrared spectra alone; and 10Au, seen in neither.", "Only a few kinds of bond are examined in naming a mode's motion, so it may also stretch others.", "The lines are at their harmonic, transverse frequencies. Stability away from Γ wasn't calculated. Intensities are areas, averaged over directions and for a mole of the formula as it's written. A relative one has the largest as 100, and is null where symmetry forbids the line. Brackets give the direction of the field that is absorbed. Only the main shares of the kinetic energy are given.", "The values leave out spin–orbit coupling.", "The remaining notes are on the crystal's structure and ground state.", "r²SCAN can choose the wrong magnetic order, or give one to a crystal that really has none."], "caution": "Some of these results are doubtful; see the notes after them.", "structure": {"cell": {"a": 8.927, "b": 11.133, "c": 9.29}, "sites": [["Pb", "4a", 0, 0, 0.25], ["Cu", "4d", 0.5, 0, 0], ["Cu", "8j", 0.2495, 0.3294, 0], ["V", "8g", 0, 0.2955, 0.25], ["O", "16k", 0.098, 0.3897, 0.1343], ["O", "16k", 0.1145, 0.2023, 0.3433], ["Cl", "8j", 0.1875, 0.0842, 0]], "relaxed_in": "r²SCAN", "starting_structure": "a measured one from the Crystallography Open Database"}, "values": {"infrared_active_lines": 38, "strongest_line_cm-1": 715, "its_intensity_km_per_mol": 2227, "total_intensity_km_per_mol": 11769, "highest_polar_longitudinal_frequency_cm-1": 931, "lines": [{"frequency_cm-1": 37, "symmetry": "B3u (∥ a)", "relative_intensity": 0, "raman_active": false, "kinetic_energy": "Cu 38%, Pb 36%"}, {"frequency_cm-1": 41, "symmetry": "B3g", "relative_intensity": null, "raman_active": true, "kinetic_energy": "Pb 96%"}, {"frequency_cm-1": 44, "symmetry": "B1u (∥ c)", "relative_intensity": 2, "raman_active": false, "kinetic_energy": "Pb 66%, Cu 15%"}, {"frequency_cm-1": 56, "symmetry": "B1g", "relative_intensity": null, "raman_active": true, "kinetic_energy": "Pb 76%, Cu 21%"}, {"frequency_cm-1": 64, "symmetry": "B2g", "relative_intensity": null, "raman_active": true, "kinetic_energy": "Pb 85%"}, {"frequency_cm-1": 73, "symmetry": "B1u (∥ c)", "relative_intensity": 6, "raman_active": false, "kinetic_energy": "Cl 43%, O 37%"}, {"frequency_cm-1": 85, "symmetry": "B2u (∥ b)", "relative_intensity": 3, "raman_active": false, "kinetic_energy": "Cu 73%, Cl 25%"}, {"frequency_cm-1": 87, "symmetry": "B3u (∥ a)", "relative_intensity": 6, "raman_active": false, "kinetic_energy": "Cl 39%, Cu 34%, Pb 18%"}, {"frequency_cm-1": 91, "symmetry": "B3g", "relative_intensity": null, "raman_active": true, "kinetic_energy": "Cl 74%"}, {"frequency_cm-1": 92, "symmetry": "B2u (∥ b)", "relative_intensity": 4, "raman_active": false, "kinetic_energy": "Pb 66%, Cu 25%"}, {"frequency_cm-1": 99, "symmetry": "B3u (∥ a)", "relative_intensity": 0, "raman_active": false, "kinetic_energy": "Cu 55%, Cl 17%"}, {"frequency_cm-1": 100, "symmetry": "Ag", "relative_intensity": null, "raman_active": true, "kinetic_energy": "Cu 89%"}, {"frequency_cm-1": 111, "symmetry": "B1g", "relative_intensity": null, "raman_active": true, "kinetic_energy": "Cu 41%, Cl 22%, Pb 17%"}, {"frequency_cm-1": 113, "symmetry": "B3g", "relative_intensity": null, "raman_active": true, "kinetic_energy": "Cu 45%, O 41%"}, {"frequency_cm-1": 114, "symmetry": "B1g", "relative_intensity": null, "raman_active": true, "kinetic_energy": "Cl 85%"}, {"frequency_cm-1": 116, "symmetry": "Au", "relative_intensity": null, "raman_active": false, "kinetic_energy": "Cl 40%, O 25%, V 20%"}, {"frequency_cm-1": 116, "symmetry": "B2u (∥ b)", "relative_intensity": 12, "raman_active": false, "kinetic_energy": "Cu 49%, Cl 44%"}, {"frequency_cm-1": 124, "symmetry": "B2g", "relative_intensity": null, "raman_active": true, "kinetic_energy": "O 64%, V 19%"}, {"frequency_cm-1": 125, "symmetry": "Ag", "relative_intensity": null, "raman_active": true, "kinetic_energy": "Cl 64%, O 20%"}, {"frequency_cm-1": 125, "symmetry": "B3u (∥ a)", "relative_intensity": 2, "raman_active": false, "kinetic_energy": "Cu 54%, Cl 33%"}, {"frequency_cm-1": 126, "symmetry": "Au", "relative_intensity": null, "raman_active": false, "kinetic_energy": "Cu 43%, O 41%, Cl 16%"}, {"frequency_cm-1": 128, "symmetry": "B1g", "relative_intensity": null, "raman_active": true, "kinetic_energy": "Cl 57%, Cu 29%"}, {"frequency_cm-1": 136, "symmetry": "B3u (∥ a)", "relative_intensity": 2, "raman_active": false, "kinetic_energy": "Cl 69%, Cu 25%"}, {"frequency_cm-1": 136, "symmetry": "B2u (∥ b)", "relative_intensity": 0, "raman_active": false, "kinetic_energy": "Cl 76%, Cu 22%"}, {"frequency_cm-1": 139, "symmetry": "B2g", "relative_intensity": null, "raman_active": true, "kinetic_energy": "Cl 97%"}, {"frequency_cm-1": 140, "symmetry": "B1u (∥ c)", "relative_intensity": 3, "raman_active": false, "kinetic_energy": "Cl 42%, O 34%, V 20%"}, {"frequency_cm-1": 144, "symmetry": "Ag", "relative_intensity": null, "raman_active": true, "kinetic_energy": "Cl 87%"}, {"frequency_cm-1": 155, "symmetry": "B2u (∥ b)", "relative_intensity": 2, "raman_active": false, "kinetic_energy": "Cu 60%, Cl 27%"}, {"frequency_cm-1": 159, "symmetry": "B1g", "relative_intensity": null, "raman_active": true, "kinetic_energy": "Cu 52%, V 18%, O 17%"}, {"frequency_cm-1": 161, "symmetry": "B3g", "relative_intensity": null, "raman_active": true, "kinetic_energy": "O 49%, V 43%", "motion": "shifts VO₄ groups"}, {"frequency_cm-1": 172, "symmetry": "Ag", "relative_intensity": null, "raman_active": true, "kinetic_energy": "O 30%, Cl 27%, V 23%"}, {"frequency_cm-1": 176, "symmetry": "B1u (∥ c)", "relative_intensity": 0, "raman_active": false, "kinetic_energy": "Cu 60%, O 27%"}, {"frequency_cm-1": 183, "symmetry": "B2g", "relative_intensity": null, "raman_active": true, "kinetic_energy": "O 60%, Cu 35%"}, {"frequency_cm-1": 186, "symmetry": "Au", "relative_intensity": null, "raman_active": false, "kinetic_energy": "Cl 34%, O 30%, Cu 25%"}, {"frequency_cm-1": 193, "symmetry": "B3u (∥ a)", "relative_intensity": 1, "raman_active": false, "kinetic_energy": "O 36%, Cu 32%, V 22%"}, {"frequency_cm-1": 196, "symmetry": "B3g", "relative_intensity": null, "raman_active": true, "kinetic_energy": "O 59%, V 39%", "motion": "shifts VO₄ groups"}, {"frequency_cm-1": 203, "symmetry": "B1g", "relative_intensity": null, "raman_active": true, "kinetic_energy": "O 43%, V 34%, Cl 17%", "motion": "shifts VO₄ groups"}, {"frequency_cm-1": 204, "symmetry": "Au", "relative_intensity": null, "raman_active": false, "kinetic_energy": "Cu 54%, O 21%, V 16%"}, {"frequency_cm-1": 218, "symmetry": "B2g", "relative_intensity": null, "raman_active": true, "kinetic_energy": "O 49%, Cu 38%"}, {"frequency_cm-1": 221, "symmetry": "B2u (∥ b)", "relative_intensity": 10, "raman_active": false, "kinetic_energy": "O 43%, Cu 24%, V 21%"}, {"frequency_cm-1": 226, "symmetry": "B3u (∥ a)", "relative_intensity": 1, "raman_active": false, "kinetic_energy": "O 58%, Cu 33%"}, {"frequency_cm-1": 226, "symmetry": "Ag", "relative_intensity": null, "raman_active": true, "kinetic_energy": "Cu 67%, O 25%"}, {"frequency_cm-1": 236, "symmetry": "B1u (∥ c)", "relative_intensity": 2, "raman_active": false, "kinetic_energy": "O 67%, V 24%"}, {"frequency_cm-1": 236, "symmetry": "B3g", "relative_intensity": null, "raman_active": true, "kinetic_energy": "O 87%", "motion": "turns VO₄ groups"}, {"frequency_cm-1": 249, "symmetry": "B2u (∥ b)", "relative_intensity": 0, "raman_active": false, "kinetic_energy": "O 75%, Cu 22%"}, {"frequency_cm-1": 251, "symmetry": "B1u (∥ c)", "relative_intensity": 0, "raman_active": false, "kinetic_energy": "O 74%, Cu 18%", "motion": "turns VO₄ groups"}, {"frequency_cm-1": 252, "symmetry": "B1g", "relative_intensity": null, "raman_active": true, "kinetic_energy": "O 74%, V 18%"}, {"frequency_cm-1": 256, "symmetry": "Au", "relative_intensity": null, "raman_active": false, "kinetic_energy": "O 75%, Cu 24%"}, {"frequency_cm-1": 268, "symmetry": "B3u (∥ a)", "relative_intensity": 2, "raman_active": false, "kinetic_energy": "O 45%, Cu 39%"}, {"frequency_cm-1": 269, "symmetry": "Ag", "relative_intensity": null, "raman_active": true, "kinetic_energy": "O 89%", "motion": "turns VO₄ groups"}, {"frequency_cm-1": 294, "symmetry": "B2u (∥ b)", "relative_intensity": 0, "raman_active": false, "kinetic_energy": "Cu 73%, O 26%"}, {"frequency_cm-1": 298, "symmetry": "B3u (∥ a)", "relative_intensity": 6, "raman_active": false, "kinetic_energy": "V 41%, O 35%, Cu 23%"}, {"frequency_cm-1": 308, "symmetry": "B3g", "relative_intensity": null, "raman_active": true, "kinetic_energy": "O 82%, V 17%", "motion": "bends VO₄ groups"}, {"frequency_cm-1": 310, "symmetry": "B1g", "relative_intensity": null, "raman_active": true, "kinetic_energy": "O 50%, V 29%, Cu 20%"}, {"frequency_cm-1": 321, "symmetry": "B1u (∥ c)", "relative_intensity": 0, "raman_active": false, "kinetic_energy": "O 62%, V 32%", "motion": "bends VO₄ groups"}, {"frequency_cm-1": 338, "symmetry": "B1g", "relative_intensity": null, "raman_active": true, "kinetic_energy": "O 77%", "motion": "bends VO₄ groups"}, {"frequency_cm-1": 353, "symmetry": "B3u (∥ a)", "relative_intensity": 0, "raman_active": false, "kinetic_energy": "O 68%, V 22%", "motion": "bends VO₄ groups"}, {"frequency_cm-1": 354, "symmetry": "B2g", "relative_intensity": null, "raman_active": true, "kinetic_energy": "O 81%, Cu 15%", "motion": "bends VO₄ groups"}, {"frequency_cm-1": 356, "symmetry": "B3g", "relative_intensity": null, "raman_active": true, "kinetic_energy": "O 70%, Cu 25%", "motion": "stretches Cu–O"}, {"frequency_cm-1": 357, "symmetry": "B3g", "relative_intensity": null, "raman_active": true, "kinetic_energy": "O 63%, Cu 20%, V 17%", "motion": "bends VO₄ groups"}, {"frequency_cm-1": 359, "symmetry": "B1u (∥ c)", "relative_intensity": 17, "raman_active": false, "kinetic_energy": "O 52%, Cu 41%", "motion": "stretches Cu–O"}, {"frequency_cm-1": 360, "symmetry": "Au", "relative_intensity": null, "raman_active": false, "kinetic_energy": "O 84%, Cu 15%", "motion": "bends VO₄ groups"}, {"frequency_cm-1": 384, "symmetry": "B2g", "relative_intensity": null, "raman_active": true, "kinetic_energy": "O 86%", "motion": "bends VO₄ groups"}, {"frequency_cm-1": 386, "symmetry": "B1g", "relative_intensity": null, "raman_active": true, "kinetic_energy": "O 74%, V 17%"}, {"frequency_cm-1": 393, "symmetry": "B3u (∥ a)", "relative_intensity": 5, "raman_active": false, "kinetic_energy": "O 76%, Cu 17%", "motion": "stretches Cu–O"}, {"frequency_cm-1": 394, "symmetry": "B2u (∥ b)", "relative_intensity": 1, "raman_active": false, "kinetic_energy": "O 93%", "motion": "bends VO₄ groups"}, {"frequency_cm-1": 400, "symmetry": "B2g", "relative_intensity": null, "raman_active": true, "kinetic_energy": "O 86%", "motion": "bends VO₄ groups"}, {"frequency_cm-1": 405, "symmetry": "Ag", "relative_intensity": null, "raman_active": true, "kinetic_energy": "O 99%", "motion": "bends VO₄ groups"}, {"frequency_cm-1": 414, "symmetry": "Au", "relative_intensity": null, "raman_active": false, "kinetic_energy": "O 80%", "motion": "bends VO₄ groups"}, {"frequency_cm-1": 432, "symmetry": "B1u (∥ c)", "relative_intensity": 0, "raman_active": false, "kinetic_energy": "O 81%", "motion": "bends VO₄ groups"}, {"frequency_cm-1": 435, "symmetry": "B2u (∥ b)", "relative_intensity": 0, "raman_active": false, "kinetic_energy": "O 69%, V 19%", "motion": "bends VO₄ groups"}, {"frequency_cm-1": 435, "symmetry": "Ag", "relative_intensity": null, "raman_active": true, "kinetic_energy": "O 81%, V 18%", "motion": "bends VO₄ groups"}, {"frequency_cm-1": 448, "symmetry": "B1g", "relative_intensity": null, "raman_active": true, "kinetic_energy": "O 88%", "motion": "bends VO₄ groups"}, {"frequency_cm-1": 457, "symmetry": "B3u (∥ a)", "relative_intensity": 9, "raman_active": false, "kinetic_energy": "O 77%, Cu 16%", "motion": "bends VO₄ groups"}, {"frequency_cm-1": 463, "symmetry": "B2u (∥ b)", "relative_intensity": 28, "raman_active": false, "kinetic_energy": "O 81%", "motion": "bends VO₄ groups"}, {"frequency_cm-1": 467, "symmetry": "Au", "relative_intensity": null, "raman_active": false, "kinetic_energy": "O 76%", "motion": "bends VO₄ groups"}, {"frequency_cm-1": 484, "symmetry": "Ag", "relative_intensity": null, "raman_active": true, "kinetic_energy": "O 84%", "motion": "bends VO₄ groups"}, {"frequency_cm-1": 710, "symmetry": "B3g", "relative_intensity": null, "raman_active": true, "kinetic_energy": "O 66%, V 34%", "motion": "stretches V–O antisymmetrically"}, {"frequency_cm-1": 715, "symmetry": "B1u (∥ c)", "relative_intensity": 100, "raman_active": false, "kinetic_energy": "O 68%, V 32%", "motion": "stretches V–O antisymmetrically"}, {"frequency_cm-1": 740, "symmetry": "B2g", "relative_intensity": null, "raman_active": true, "kinetic_energy": "O 67%, V 32%", "motion": "stretches V–O antisymmetrically"}, {"frequency_cm-1": 766, "symmetry": "Au", "relative_intensity": null, "raman_active": false, "kinetic_energy": "O 74%, V 26%", "motion": "stretches V–O antisymmetrically"}, {"frequency_cm-1": 774, "symmetry": "B3u (∥ a)", "relative_intensity": 86, "raman_active": false, "kinetic_energy": "O 73%, V 27%", "motion": "stretches V–O antisymmetrically"}, {"frequency_cm-1": 816, "symmetry": "Ag", "relative_intensity": null, "raman_active": true, "kinetic_energy": "O 76%, V 24%", "motion": "stretches V–O antisymmetrically"}, {"frequency_cm-1": 820, "symmetry": "B1g", "relative_intensity": null, "raman_active": true, "kinetic_energy": "O 73%, V 27%", "motion": "stretches V–O antisymmetrically"}, {"frequency_cm-1": 820, "symmetry": "B1u (∥ c)", "relative_intensity": 91, "raman_active": false, "kinetic_energy": "O 70%, V 30%", "motion": "stretches V–O antisymmetrically"}, {"frequency_cm-1": 826, "symmetry": "B3g", "relative_intensity": null, "raman_active": true, "kinetic_energy": "O 69%, V 30%", "motion": "stretches V–O antisymmetrically"}, {"frequency_cm-1": 826, "symmetry": "B2u (∥ b)", "relative_intensity": 55, "raman_active": false, "kinetic_energy": "O 85%", "motion": "stretches V–O"}, {"frequency_cm-1": 860, "symmetry": "B2g", "relative_intensity": null, "raman_active": true, "kinetic_energy": "O 96%", "motion": "stretches V–O"}, {"frequency_cm-1": 863, "symmetry": "Au", "relative_intensity": null, "raman_active": false, "kinetic_energy": "O 93%", "motion": "stretches V–O"}, {"frequency_cm-1": 874, "symmetry": "B3u (∥ a)", "relative_intensity": 28, "raman_active": false, "kinetic_energy": "O 73%, V 27%", "motion": "stretches V–O antisymmetrically"}, {"frequency_cm-1": 877, "symmetry": "Ag", "relative_intensity": null, "raman_active": true, "kinetic_energy": "O 94%", "motion": "stretches V–O"}, {"frequency_cm-1": 885, "symmetry": "B1g", "relative_intensity": null, "raman_active": true, "kinetic_energy": "O 74%, V 26%", "motion": "stretches V–O antisymmetrically"}, {"frequency_cm-1": 889, "symmetry": "B2u (∥ b)", "relative_intensity": 39, "raman_active": false, "kinetic_energy": "O 88%", "motion": "stretches V–O"}]}, "ground_state": {"method": "r²SCAN", "program": "dft", "energy_above_hull_meV_per_atom": 0, "magnetic_order": "antiferromagnetic"}, "notes_on_the_results": {"notes": ["The second strongest line, at 820 cm⁻¹, is 91% as strong as the strongest, so a small error could make them change places.", "The Born charges, as means over directions and each element's atoms, are 3.51 for Pb, 2.38 for Cu, 4.21 for V, −2.00 for O and −1.56 for Cl. A line's dipole needn't follow from the mean Born charges, since their principal values run from 2.40 to 4.49 for Pb, from 1.48 to 3.30 for Cu, from 3.54 to 5.14 for V and from −3.96 to −0.75 for O.", "The remaining notes are on the crystal's structure and ground state.", "Learned potentials relaxed some other structures of this formula and put them higher, and DFT didn't calculate them, so one may still be lower.", "Without a U, the gap in r²SCAN of a compound with moments on an open d shell can be several times too narrow."]}, "run_times": {"this_property": ["r²SCAN finite-difference Γ-point phonons with their ground state (64 atoms, 36 k-points, spin-polarised): 54 min on 16 vCPUs (AMD EPYC).", "r²SCAN single point with Berry-phase polarisation, 28 runs (64 atoms, 80 k-points, spin-polarised): 2.9 to 13 min each on 16 vCPUs, summing to 3.5 h.", "HSE06 single point (64 atoms, 8 k-points, spin-polarised): 4.5 min on 16 vCPUs (Intel Xeon).", "HSE06 DFPT permittivity and Born charges with their ground state (64 atoms, 8 k-points, further k-points of its own for the field's response, spin-polarised): 43 min on 32 vCPUs (Intel Xeon).", "Together these used 94 vCPU-hours."]}}